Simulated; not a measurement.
{"formula": "LaBO3", "space_group": "Cmcm", "property": "Bader charges", "method": {"name": "r²SCAN, with Bader's analysis of the density", "program": "our DFT code", "known_error": "In our tests on over 100 crystals, our DFT code's and VASP's mean charges of an element differed by 0.01 e in the median, and by about 0.3 e at most, in perchlorates, where our DFT code's match a calculation with all the electrons."}, "notes": ["Sites are numbered by element in the order of the structure's list, and are given only where an element's atoms differ by 0.05 e or more.", "A Bader charge is not an oxidation state: in a salt it's usually smaller, and in an alloy it also counts how the atoms share the space.", "Our own script averages the atoms' charges, and gives any maximum of the density on a bond between two like atoms of a non-metal or metalloid to those atoms.", "The remaining notes are on the crystal's structure and ground state.", "The gap in r²SCAN is typically 20 to 30% too narrow, by our tests."], "values": {"mean_charges_e": {"La": 2.22, "B": 2.43, "O": -1.55}, "charges_of_unlike_sites_e": {"O1": -1.58, "O2": -1.54, "O3": -1.58, "O4": -1.53}, "mean_basin_volumes_Å3": {"La": 18.2, "B": 1.2, "O": 14.5}}, "structure": {"cell": {"a": 11.957, "b": 6.905, "c": 9.17}, "sites": [["La", "4a", 0, 0, 0], ["La", "8e", 0.3287, 0, 0], ["B", "4c", 0, 0.4323, 0.25], ["B", "8g", 0.1155, 0.7805, 0.25], ["O", "4c", 0, 0.869, 0.25], ["O", "8f", 0, 0.3244, 0.114], ["O", "8g", 0.1028, 0.5628, 0.25], ["O", "16h", 0.1702, 0.1637, 0.6147]], "relaxed_in": "r²SCAN", "starting_structure": "a calculated one from the Alexandria database"}, "ground_state": {"method": "r²SCAN", "program": "our DFT code", "energy_above_hull_meV_per_atom": 27, "magnetic_order": "none"}, "notes_on_the_results": {"notes": ["The remaining notes are on the crystal's structure and ground state.", "The crystal lies 27 meV per atom above another structure of this formula, a measured one (COD 2208746) in space group Pnma."]}, "run_times": {"this_property": ["Our DFT code, r²SCAN single point with Bader charges (30 atoms, 96 k-points): 21 s on 16 vCPUs (AMD EPYC)."]}}